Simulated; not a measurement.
{"capacitor": "A film of wurtzite GaN (0001), 8 cation planes thick, at the polar bulk's lattice, between N-ended HfN(111) electrodes", "model": "It's a periodic stack at 0 K, which starts as one domain with abrupt, coherent interfaces, though the search may move their outermost anions. One slab of the electrode joins the film's top to the next image's bottom, which shorts the capacitor. The cell's area is 8.8 Å², each plane has 1 of the film's cations, and the electrodes are strained onto it. Unless a change is named, the film starts stoichiometric, in whole bilayers. Polarisation is counted from the flat, layered form's, so it points to the metal-polar face.", "method": "Plane-wave PAW DFT in VASP 6.6.1 at 520 eV, with 16 irreducible k-points, Gaussian smearing of 0.15 eV and no spin. For each face the learned potential PET-MAD proposed structures, from a basin-hopping search of the registry and the outermost atoms' places, at one orientation of the electrode. Where it found several low ones, they were ranked by three DFT steps each, in a film of 6 cation planes whose middle was held as in the bulk. The whole stack's atoms and its third cell vector were then relaxed in r²SCAN+rVV10, with PET-MAD proposing the steps. Every other method is a single point on that structure. A barrier is the distance from the Fermi level to the film's band edge, extrapolated to its outermost cations along the straight line of the electrostatic potential at its middle's atoms, whose slope is the field. In a polar (001) fluorite that line is fitted with a tail from each face, which falls to 31% a plane, so its field is the one that the middle would have without the faces' distortions. r²SCAN+rVV10's edges are those of a crystal that repeats the film's middle, on a Γ-centred mesh and without spin–orbit coupling. Each other method's edges are those, moved by its difference from r²SCAN+rVV10 in the bulk. r²SCAN+rVV10, PBEsol, LDA and RPBE, whose gaps are too small, are each self-consistent in the whole stack. The values with HSE06's edges keep r²SCAN+rVV10's potential and Fermi level in the stack. The polarisation is the Berry phase of the crystal that repeats the middle, and the displacement field adds the electrons' response to the film's field, by PBEsol's optical permittivity. A layer's offset is null where it lacks a fifth or more of the bulk's anions. A contact is a pair within 1.2 times the sum of its covalent radii, and isn't a bond where anions lie between two metals.", "known_errors": "These ideal interfaces miss our marks against measured ones, which are rough, oxidised and full of defects. Our 52 barriers with HSE06's edges are a mean of 0.6 eV (28%) off, counting three that we couldn't calculate as wholly wrong, and their changes between electrodes 0.47 eV (94%), with 71% of signs right. In GaN the Fermi level always came out too near the valence band, by up to 1.2 eV. In our own tests, HSE06 in the whole stack differed from its edges alone by a mean of 0.15 eV, and by up to 0.7 (25%). An electrode twice as thick moved two stacks' barriers by up to 0.07 eV (3%), and Quantum ESPRESSO matched VASP's PBEsol barriers to a mean of 0.01 eV (under 1%). The barriers' changes on switching also miss our mark. Eight are a mean of 0.7 eV (130%) from measured ones, which is worse than guessing no change. SrRuO₃'s screening length on BaTiO₃ is 2.1 and 3.4 times two measured ones. An electrode twice as thick moved two stacks' changes by 0.05 eV (14 and 10%). Faces of nearly the same energy can have very different barriers, and the search can miss a lower one. Between HfO₂, Hf₀.₅Zr₀.₅O₂ and ZrO₂ on one electrode, beyond the usual shift between those films, 30% of the barriers differed by over 0.25 eV (14% of their mean), and the worst by 2.5 eV, which can reverse the change on switching. So such a difference may come from the face that was found, and not from the film or electrode.", "numerical_checks": "The relaxation took 4 DFT points, and left a largest force of 0.022 eV/Å. A single point with spin ended with no moment over 0.05 µB. A finer k-mesh moves PBEsol's barriers by up to 0.194 eV (10.1% of its gap), and the voltage across the film from 0.303 to 0.412 V (by 36%).", "doubts": ["Some of these results are doubtful; see the notes after them."], "the_film's_bulk": {"lattice": "stress-free", "atoms_in_its_cell": 4, "that_cell's_r²SCAN+rVV10_edges_A": [3.181, 3.181, 5.181], "angles_deg": [90.0, 90.0, 120.0], "gaps_eV": {"r²SCAN+rVV10": 2.32, "PBEsol": 1.91, "LDA": 1.96, "RPBE": 2.01, "TASK": 3.0, "HSE06": 3.25}, "the_polar_phase's_r²SCAN+rVV10_polarisation_across_the_film_uC_per_cm2": 133.9, "its_PBEsol_optical_permittivity": 5.9}, "the_electrodes": {"crystal": "rock-salt HfN", "face": "N-ended HfN(111)", "r²SCAN+rVV10_bulk_a_b_c_A": [4.513, 4.513, 4.513], "principal_strains_to_fit_the_film_percent": [-0.3, -0.3], "atomic_planes": 11, "atoms_in_its_first_plane": {"N": 1}}, "on_switching": {"about": "The downward state is the upward one inverted. Each polarity has its own lowest interfaces, so these include any change in their bonding or registry, which a real electrode may not follow. The effective screening length is ε₀ times the barrier's change over the displacement field's, and is negative where that bonding outweighs the imperfect screening.", "either_electrode": {"electron_barrier_with_the_polarisation_pointing_away_less_towards_it_eV": {"r²SCAN+rVV10": -0.38, "PBEsol": -0.3, "LDA": -0.32, "RPBE": -0.34, "the_methods_agree_in_sign": "yes", "PBEsol_on_a_finer_k-mesh": -0.41}, "r²SCAN+rVV10_effective_screening_length_A": -0.012}}, "polarised_upwards": {"outcome": "It stays polar, with 101% of the bulk's polarisation across its middle.", "between_the_outermost_cation_planes_A": 18.13, "barriers_at_the_bottom_and_top_eV": {"HSE06's edges on r²SCAN+rVV10's line-up": {"for_electrons": [0.4, 0.78], "for_holes": [2.84, 2.46]}, "r²SCAN+rVV10": {"for_electrons": [0.03, 0.41], "for_holes": [2.28, 1.9]}, "PBEsol": {"for_electrons": [0.03, 0.33], "for_holes": [1.87, 1.57]}, "LDA": {"for_electrons": [0.1, 0.43], "for_holes": [1.86, 1.53]}, "RPBE": {"for_electrons": [0.01, 0.35], "for_holes": [1.99, 1.65]}, "PBEsol_on_a_finer_k-mesh": {"for_electrons": [-0.16, 0.25], "for_holes": [2.06, 1.65]}}, "upward_field_in_the_film_MV_per_cm": {"r²SCAN+rVV10": 2.1, "PBEsol": 1.7, "LDA": 1.8, "RPBE": 1.9}, "r²SCAN+rVV10_in_the_middle": {"upward_polarisation_of_its_structure_at_no_field_uC_per_cm2": 134.8, "upward_displacement_field_uC_per_cm2": 135.9, "strain_across_the_film_percent": 0.0}, "r²SCAN+rVV10_cation_planes_from_the_bottom": {"height_A": [0.0, 2.59, 5.18, 7.77, 10.36, 12.95, 15.54, 18.13], "cations'_offset_above_their_layer's_anions_A": [0.66, 0.64, 0.64, 0.64, 0.64, 0.64, 0.64, 0.64], "that_offset_in_the_bulk_A": [0.64, 0.64, 0.64, 0.64, 0.64, 0.64, 0.64, 0.64], "states_at_the_Fermi_level_per_eV_and_cation": [0.012, 0.00085, 0.00018, 3.5e-05, 8.3e-05, 0.0003, 0.0023, 0.019], "cations'_mean_Bader_charge_e": [1.59, 1.62, 1.62, 1.62, 1.62, 1.62, 1.62, 1.63]}, "r²SCAN+rVV10_interfaces": {"bottom": {"outermost_cations_to_the_electrode's_first_plane_A": 3.39, "that_plane's_buckling_A": 0.0, "outermost_non-metals'_heights_beyond_those_cations_A": {"N": [0.66]}, "contacts_from_the_film_to_the_electrode": [{"pair": "N–Hf", "per_nm2": 11.4, "shortest_and_mean_A": [2.16, 2.16]}, {"pair": "Ga–Hf", "per_nm2": 34.2, "shortest_and_mean_A": [3.36, 3.37]}], "Bader_charge_of_the_electrode's_nearer_half_e_per_nm2": 4.92, "outermost_non-metals'_mean_Bader_charges_e": {"N": -1.66}, "search": "PET-MAD relaxed 192 structures, and DFT tried 2. In J/m² over the chosen one they had 0.00, 0.31 in r²SCAN+rVV10, roughly, and 0.00, 0.22 on PET-MAD."}, "top": {"outermost_cations_to_the_electrode's_first_plane_A": 1.93, "that_plane's_buckling_A": 0.0, "outermost_non-metals'_heights_beyond_those_cations_A": {"N": [-0.64]}, "contacts_from_the_film_to_the_electrode": [{"pair": "Ga–N", "per_nm2": 11.4, "shortest_and_mean_A": [1.93, 1.93]}, {"pair": "Ga–Hf", "per_nm2": 34.2, "shortest_and_mean_A": [3.49, 3.5]}], "Bader_charge_of_the_electrode's_nearer_half_e_per_nm2": -4.42, "outermost_non-metals'_mean_Bader_charges_e": {"N": -1.61}, "search": "PET-MAD relaxed 192 structures, and DFT tried 2. In J/m² over the chosen one they had 0.00, 0.00 in r²SCAN+rVV10, roughly, and 0.00, 0.00 on PET-MAD."}}, "r²SCAN+rVV10_structure": {"formula": "Ga8N14Hf5", "cell_A": [[3.181, 0.0, 0.0], [-1.591, 2.755, 0.0], [1.651, -0.9, 35.732]], "atoms_x_y_z_A": "N 0.01 1.83 -8.09; Hf -1.58 2.74 -6.52; N 1.60 0.91 -5.67; N 0.01 1.83 -3.39; Hf 1.61 0.91 -2.82; N 1.62 0.91 -0.66; Ga -1.56 2.74 0.00; N -1.57 2.74 1.95; Ga 1.62 0.91 2.59; N 1.62 0.90 4.54; Ga -1.56 2.73 5.18; N -1.55 2.73 7.13; Ga 1.63 0.89 7.77; N 1.63 0.89 9.72; Ga -1.55 2.73 10.36; N -1.54 2.73 12.31; Ga 1.64 0.89 12.95; N 1.64 0.89 14.90; Ga -1.54 2.73 15.54; N -1.55 2.73 17.49; Ga 1.63 0.89 18.13; N 1.63 0.91 20.06; Hf 0.04 1.84 21.11; N -1.54 2.75 22.45; Hf 1.64 0.92 23.81; N 0.06 1.84 25.12; Hf -1.52 2.75 26.38"}}, "notes_on_the_results": {"doubts": ["In this stack, the bottom electrode's plane 2, counted from the film, slid over the next by 1.8 Å, out of its crystal's stacking.", "In this stack, a finer k-mesh moves PBEsol's barriers by up to 0.194 eV (10.1% of its gap), and the voltage across the film from 0.303 to 0.412 V (by 36%).", "In this stack, in r²SCAN+rVV10 a band edge at a face is within 0.3 eV of the Fermi level or past it, so carriers may spill into the film and screen it more than they would with the true gap.", "In this stack, the bottom face's electron barrier hardly rises from PBEsol to r²SCAN+rVV10, though the gap does, so electrons in the film probably pin it, and its value with HSE06's edges may be too high."]}, "run_times": ["r²SCAN+rVV10 relaxation of the film's bulk crystal in VASP (4 atoms): 376 s on 32 vCPUs (AMD EPYC).", "r²SCAN+rVV10, PBEsol, LDA, RPBE, TASK band edges of the film's bulk crystal in VASP (4 atoms): 32 s on 32 vCPUs (AMD EPYC).", "HSE06 band edges of the film's bulk crystal in VASP (4 atoms): 191 s on 32 vCPUs (AMD EPYC).", "r²SCAN+rVV10 Berry phases and PBEsol optical permittivity of the film's bulk crystal in VASP (4 atoms): 230 s on 32 vCPUs (AMD EPYC).", "r²SCAN+rVV10 relaxation of an electrode's bulk crystal in VASP (8 atoms): 1,082 s on 16 vCPUs (AMD EPYC).", "search for an interface's structure with the learned potential PET-MAD, 2 runs (19 atoms): 68 to 114 s each on 32 vCPUs (Intel Xeon).", "first relaxation of a capacitor with the learned potential PET-MAD, 4 runs (23 to 27 atoms): 10 to 18 s each on 8 vCPUs (AMD EPYC).", "r²SCAN+rVV10 relaxation of a capacitor in VASP, with steps from PET-MAD, 4 runs (23 to 27 atoms): 741 to 876 s each on 32 vCPUs (AMD EPYC).", "r²SCAN+rVV10 single point of a capacitor in VASP, with Bader charges by critic2 (27 atoms): 253 s on 32 vCPUs (Intel Xeon).", "PBEsol, LDA, RPBE single points of a capacitor in VASP (27 atoms): 367 s on 32 vCPUs (AMD EPYC).", "PBEsol single point of a capacitor in VASP (27 atoms): 197 s on 32 vCPUs (AMD EPYC).", "r²SCAN+rVV10 single point of a capacitor with spin in VASP (27 atoms): 434 s on 32 vCPUs (AMD EPYC).", "single points of a capacitor in VASP, with no result: 396 s on 32 vCPUs (AMD EPYC).", "r²SCAN+rVV10 band edges and Berry phase of a crystal that repeats the film's middle in VASP (4 atoms): 50 s on 32 vCPUs (Intel Xeon)."]}